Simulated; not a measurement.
{"formula": "C12H14O10", "space_group": "P-1", "property": "band gap", "method": {"name": "HSE06, without phonons or spin–orbit coupling, but for the values that name the coupling", "program": "dft", "known_error": "In our tests on crystals of molecules or rare-gas atoms, HSE06's gap was 2 to 4.6 eV narrower than our G₀W₀'s and 3.8 narrower than one measured band gap, though 0.3 above one edge of absorption."}, "structure": {"cell": {"a": 3.7, "b": 11.019, "c": 15.629, "alpha": 89.55, "beta": 89.36, "gamma": 88.95}, "sites": [["C", "2i", 0.0002, 0.1202, 0.4753], ["C", "2i", -0.0372, 0.08, 0.8755], ["C", "2i", 0.1233, 0.9101, 0.4432], ["C", "2i", 0.1256, 0.0324, 0.4181], ["C", "2i", 0.2378, 0.8057, 0.3881], ["C", "2i", 0.2583, 0.5593, 0.1714], ["C", "2i", 0.2797, 0.0731, 0.3344], ["C", "2i", 0.3143, 0.2949, 0.1076], ["C", "2i", 0.3323, 0.5668, 0.6032], ["C", "2i", 0.3897, 0.523, 0.0845], ["C", "2i", 0.3951, 0.4039, 0.0538], ["C", "2i", 0.4969, 0.6168, 0.0304], ["H", "2i", 0.0093, 0.2149, 0.457], ["H", "2i", 0.0323, 0.1455, 0.1057], ["H", "2i", 0.1547, 0.9255, 0.0604], ["H", "2i", 0.0619, 0.4844, 0.7338], ["H", "2i", 0.1887, 0.7357, 0.277], ["H", "2i", 0.2486, 0.9002, 0.1708], ["H", "2i", 0.1595, 0.1528, 0.8733], ["H", "2i", 0.2806, 0.2093, 0.2562], ["H", "2i", 0.2597, 0.9672, 0.8025], ["H", "2i", 0.2517, 0.6466, 0.6401], ["H", "2i", 0.2265, 0.5753, 0.5383], ["H", "2i", 0.3344, 0.3903, 0.6301], ["H", "2i", 0.3737, 0.4396, 0.3999], ["H", "2i", 0.4851, 0.7087, 0.0543], ["O", "2i", 0.0274, 0.4864, 0.2065], ["O", "2i", 0.1046, 0.2195, 0.0688], ["O", "2i", 0.087, 0.8039, 0.3131], ["O", "2i", 0.1616, 0.1816, 0.3113], ["O", "2i", 0.1364, 0.9657, 0.8584], ["O", "2i", 0.1873, 0.4625, 0.6456], ["O", "2i", 0.3612, 0.6546, 0.2029], ["O", "2i", 0.4492, 0.2786, 0.1781], ["O", "2i", 0.4426, 0.7269, 0.4166], ["O", "2i", 0.5013, 0.0122, 0.2941]], "relaxed_in": "r²SCAN+rVV10", "starting_structure": "a measured one from the Crystallography Open Database"}, "values": {"band_gap_eV": 4.17, "gap_type": "direct", "valence_top_at": "Γ", "conduction_bottom_at": "Γ", "least_direct_gap_eV": 4.17, "band_gap_with_spin_orbit_eV": 4.17}, "ground_state": {"method": "r²SCAN+rVV10", "program": "dft", "energy_above_hull_meV_per_atom": 165, "band_gap_eV": 3.28, "magnetic_order": "none"}, "notes_on_the_results": {"notes": ["Spin–orbit coupling doesn't change the gap in r²SCAN on this structure, and so is taken not to change HSE06's.", "The remaining notes are on the crystal's structure and ground state.", "Its volume ends 7% smaller than in the measured structure from which it began. The calculation leaves out thermal and zero-point expansion."]}, "run_times": {"this_property": ["HSE06 single point with band energies (72 atoms, 10 k-points, bands at 7 k-points): 85 s on 16 vCPUs (Intel Xeon).", "r²SCAN single point, 2 runs (72 atoms): 12 s (16 k-points) and 27 s (60 k-points) on 16 vCPUs (Intel Xeon).", "r²SCAN single point with band energies, 2 runs (72 atoms, 16 k-points): 31 s (bands at 30 k-points) and 85 s (bands at 74 k-points) on 16 vCPUs (Intel Xeon).", "r²SCAN+SOC single point with band energies (72 atoms, 16 k-points, with a search for the band edges over many further k-points): 45 s on 16 vCPUs (Intel Xeon).", "Together these used 76 vCPU-minutes.", "Of these, the runs added for a study of the band edges with spin–orbit coupling (methods run: r²SCAN, r²SCAN+SOC) used 53 vCPU-minutes.", "A calculation may also rest on runs that weren't added for it."]}}